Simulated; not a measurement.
{"material": "amorphous SiO₂/largely crystalline HfO₂ with an oxide layer of 50% Ca and 50% Po", "family": "dipole layers between amorphous silica and largely crystalline hafnia", "design": {"dopant": "Ca", "codopant": "Po", "share": 50}, "added_cations_1e14_per_cm2": {"Ca": 3.63, "Po": 3.63}, "method": "Learned potentials made this structure. NEP89 quenched the two films, and PET-MAD relaxed them, and then, with every mass set to 25 u, melted the middle of the stack at 5000 K, held it at 3200 K for 4.5 ps, cooled it to 1400 K in 9 ps and then to 100 K, and relaxed it. r²SCAN at 500 eV (PAW, Γ point, dipole correction) then relaxed it for up to 12 steps, towards 0.12 eV/Å. Atoms tagged 0 stayed where the potentials put them, and those tagged 2 moved as one body. The undoped stacks' and crystalline oxides' values were calculated beforehand in the DFT code, with the same PAW files. A threshold shift is the vacuum step of a blank, which is the same stack with a layer of HfO₂, less this stack's.", "check_against_measurements": "This method missed its check: for six elements, differences between mean shifts were 0.32 V off, where 0.25 was allowed and predicting no change gives 0.44. That supports a large change's direction, and not its size. The other quantities are unchecked. No measured shift was compared for Ca. No measured shift was compared for Po.", "limits": "There is no silicon channel, gate metal or fixed charge, and the layer was put at the interface by hand. The potentials have no explicit long-range electrostatics. PET-MAD's energies favour large dipoles more than r²SCAN's do, so it probably exaggerates differences between layers. The slab's free faces can set its gap. The melt's height is fixed by an assumed volume for each oxide, which the added thickness mostly repeats.", "note": "This is one small glass. Its step scatters from glass to glass by 0.6 to 1.2 V, depending on the layer, so only the mean of many is a prediction. A state's shares are as the DFT code divides it among the atoms, and another division would give other shares.", "zero_of_the_shifts": "The blank only adds HfO₂ to HfO₂, which should shift nothing, yet its vacuum step lies 0.26 ± 0.05 V from that of the stack with no layer, for an unknown cause. So the zero of these shifts is unsure by about that much, and those from the blank were mostly more negative than the measured ones.", "threshold_shift_of_all_cells_V": {"mean": -0.968, "standard_error": 0.074, "cells": 127, "mean_from_the_stack_with_no_layer": -0.707}, "r2SCAN": {"vacuum_step_hafnia_less_silica_eV": -0.057, "slab_gap_eV": 3.261, "highest_filled_state_shares": {"Si": 0.0, "O": 0.95, "Hf": 0.04, "Po": 0.0, "Ca": 0.01}, "lowest_empty_state_shares": {"Si": 0.04, "O": 0.51, "Hf": 0.03, "Po": 0.43, "Ca": 0.0}, "threshold_shift_V": -1.469, "largest_force_left_eV_per_angstrom": 0.106, "dopants": {"Ca": {"effective_coordination_number": 4.99, "oxygen_bond_angstrom": 2.364, "share_of_its_oxygens_on_Si": 0.36, "share_of_its_oxygens_on_Hf": 0.68}, "Po": {"effective_coordination_number": 3.77, "oxygen_bond_angstrom": 2.091, "share_of_its_oxygens_on_Si": 0.56, "share_of_its_oxygens_on_Hf": 0.5}}, "Si_O_Si_bridges": 40, "oxygens_on_one_Si": 16, "O_O_bonds": 0}, "structure_from_the_learned_potentials": {"cell_angstrom": [10.5, 10.5, 29.0], "elements": "Si Si O O Si O Si O Si Si O O O O O O Si O O Si O O Si O O O O O Si O O O O Si O O Si Si O O Si O Si Si O O Si Si O O O O O O Si O O O O O O O Si O O Si O Si Si O O Si O O O Hf Hf O Hf Hf O Hf Hf O O O O O O Hf O O O O O O O O O Hf Hf O O O Hf Hf O O O Hf O O O O Hf O Hf O O Hf Hf O Hf Hf Hf Hf O O O O O Hf O Hf O O O O O Hf O O O Hf O O Po O Ca Ca Ca O O O Po O Po O Po Ca O O O O", "tags": "10101111000111100010000110110000000110011110001110101001110001100001000111221222111212212211122122212112111212222121112212112121112222112121112211111111111111111111", "positions_angstrom": [[0.534, 3.236, 12.257], [3.743, 7.962, 6.146], [3.317, 5.01, 14.58], [6.683, 7.696, 8.041], [4.803, 5.57, 14.341], [1.342, 7.966, 9.402], [8.102, 2.04, 16.384], [2.72, 5.619, 9.211], [7.82, 4.75, 7.199], [2.595, 2.684, 7.475], [5.491, 1.182, 6.312], [0.352, 9.751, 12.794], [6.99, 3.97, 11.525], [0.785, 5.663, 14.765], [6.299, 9.905, 10.287], [7.615, 5.301, 8.717], [2.109, 6.927, 8.455], [10.08, 1.79, 8.312], [6.16, 6.339, 10.537], [6.416, 6.373, 8.925], [4.412, 10.348, 8.274], [3.906, 3.559, 7.794], [4.159, 0.345, 6.738], [6.467, 8.675, 12.605], [5.958, 4.935, 15.234], [9.396, 4.462, 7.036], [3.374, 1.568, 13.141], [4.26, 0.949, 10.628], [6.806, 7.455, 6.429], [1.114, 6.364, 7.323], [6.284, 1.548, 8.809], [2.072, 2.208, 8.912], [2.573, 7.153, 5.294], [4.028, 4.717, 8.915], [5.128, 5.672, 8.262], [0.319, 3.122, 10.584], [10.196, 7.761, 9.49], [6.64, 1.864, 7.243], [7.368, 5.939, 6.174], [5.101, 5.34, 12.709], [9.978, 10.061, 11.482], [0.812, 1.815, 12.846], [6.894, 10.031, 11.832], [9.496, 8.738, 6.501], [3.752, 9.564, 5.846], [1.523, 3.654, 6.802], [4.344, 0.725, 12.241], [0.614, 1.854, 9.573], [4.603, 4.19, 10.341], [0.493, 5.216, 5.106], [2.476, 6.907, 12.943], [6.892, 3.44, 6.966], [9.547, 3.724, 12.694], [9.544, 8.254, 8.062], [1.056, 6.641, 5.731], [1.617, 4.391, 12.585], [9.641, 8.732, 10.643], [0.336, 0.527, 10.439], [3.296, 7.754, 7.71], [2.926, 1.389, 6.585], [8.011, 1.134, 6.846], [8.434, 0.055, 11.863], [5.722, 4.889, 11.277], [10.473, 7.84, 5.549], [5.292, 7.533, 5.813], [9.605, 1.288, 6.818], [10.063, 10.273, 6.436], [5.314, 0.434, 9.495], [0.107, 3.94, 6.098], [7.954, 8.522, 5.959], [10.096, 2.412, 5.709], [1.986, 5.543, 13.712], [2.465, 3.318, 17.269], [1.07, 0.461, 18.324], [1.992, 4.066, 22.077], [8.711, 0.564, 23.459], [9.373, 3.887, 19.756], [4.71, 7.57, 21.884], [3.465, 0.567, 23.468], [6.126, 2.316, 22.358], [1.199, 1.209, 15.398], [0.384, 7.553, 19.529], [4.266, 2.427, 17.349], [9.962, 4.069, 21.873], [3.47, 2.712, 19.559], [9.961, 0.568, 21.877], [4.761, 2.32, 23.835], [8.574, 10.106, 18.927], [4.71, 0.57, 21.881], [0.878, 5.817, 22.359], [3.651, 9.726, 12.73], [8.189, 5.878, 13.597], [9.561, 1.51, 16.793], [9.96, 7.568, 21.874], [1.991, 7.569, 22.079], [0.08, 4.052, 18.224], [10.009, 2.319, 23.833], [7.569, 9.318, 23.882], [7.568, 5.812, 23.888], [1.794, 0.336, 13.765], [6.126, 9.317, 22.361], [9.243, 9.122, 16.199], [9.082, 7.452, 19.034], [2.318, 2.317, 23.894], [0.314, 10.335, 16.598], [10.121, 0.64, 19.714], [4.824, 1.624, 15.634], [2.319, 9.317, 23.893], [0.741, 9.385, 20.312], [3.463, 7.567, 23.47], [7.24, 0.566, 22.067], [4.711, 4.074, 21.883], [1.99, 0.567, 22.08], [4.803, 0.858, 18.445], [0.878, 2.316, 22.362], [8.644, 2.05, 19.772], [7.016, 5.29, 17.169], [3.404, 5.344, 19.414], [10.01, 9.313, 23.833], [8.714, 7.563, 23.46], [1.953, 3.983, 19.151], [7.567, 2.314, 23.882], [6.754, 0.777, 19.116], [5.106, 7.6, 19.608], [0.877, 9.316, 22.362], [8.032, 8.36, 17.604], [7.241, 4.067, 22.068], [6.212, 7.083, 17.971], [7.863, 4.682, 18.813], [8.238, 6.664, 16.44], [7.237, 7.565, 22.075], [3.463, 4.066, 23.469], [10.009, 5.814, 23.83], [8.714, 4.064, 23.458], [0.725, 5.662, 20.197], [0.745, 2.451, 20.253], [4.76, 5.818, 23.845], [6.009, 9.306, 20.132], [2.317, 5.817, 23.889], [5.007, 4.116, 19.807], [3.474, 8.316, 18.736], [8.323, 3.67, 15.947], [4.762, 9.319, 23.839], [6.123, 5.814, 22.366], [3.886, 9.737, 16.292], [6.624, 9.849, 17.247], [7.731, 4.014, 13.764], [5.32, 4.078, 17.777], [9.648, 7.246, 14.771], [8.967, 4.596, 10.558], [0.527, 3.386, 16.112], [5.949, 0.701, 12.564], [4.809, 7.24, 14.364], [1.006, 8.192, 17.676], [5.814, 10.384, 15.441], [1.533, 9.161, 15.298], [4.392, 7.806, 12.416], [7.033, 2.022, 17.575], [2.844, 8.065, 16.657], [3.138, 0.345, 19.804], [6.079, 2.369, 20.278], [9.909, 6.27, 9.847], [7.495, 1.225, 15.117], [5.911, 5.858, 20.326]]}, "structure_after_r2SCAN": {"cell_angstrom": [10.5, 10.5, 29.0], "elements": "Si Si O O Si O Si O Si Si O O O O O O Si O O Si O O Si O O O O O Si O O O O Si O O Si Si O O Si O Si Si O O Si Si O O O O O O Si O O O O O O O Si O O Si O Si Si O O Si O O O Hf Hf O Hf Hf O Hf Hf O O O O O O Hf O O O O O O O O O Hf Hf O O O Hf Hf O O O Hf O O O O Hf O Hf O O Hf Hf O Hf Hf Hf Hf O O O O O Hf O Hf O O O O O Hf O O O Hf O O Po O Ca Ca Ca O O O Po O Po O Po Ca O O O O", "tags": "10101111000111100010000110110000000110011110001110101001110001100001000111221222111212212211122122212112111212222121112212112121112222112121112211111111111111111111", "positions_angstrom": [[0.597, 3.354, 12.241], [3.743, 7.962, 6.146], [3.429, 5.188, 14.54], [6.683, 7.696, 8.041], [4.887, 5.825, 14.326], [1.348, 7.973, 9.395], [8.309, 2.534, 16.314], [2.714, 5.61, 9.199], [7.82, 4.75, 7.199], [2.595, 2.684, 7.475], [5.491, 1.182, 6.312], [0.354, 9.83, 12.841], [7.064, 4.141, 11.538], [0.911, 5.873, 14.704], [6.263, 9.921, 10.283], [7.615, 5.301, 8.717], [2.109, 6.927, 8.455], [10.08, 1.79, 8.312], [6.138, 6.434, 10.515], [6.416, 6.373, 8.925], [4.412, 10.348, 8.274], [3.906, 3.559, 7.794], [4.159, 0.345, 6.738], [6.47, 8.771, 12.601], [6.119, 5.364, 15.218], [9.396, 4.462, 7.036], [3.448, 1.709, 13.129], [4.255, 1.043, 10.589], [6.806, 7.455, 6.429], [1.114, 6.364, 7.323], [6.284, 1.548, 8.809], [2.072, 2.208, 8.912], [2.573, 7.153, 5.294], [4.028, 4.717, 8.915], [5.128, 5.672, 8.262], [0.365, 3.168, 10.562], [10.202, 7.782, 9.501], [6.64, 1.864, 7.243], [7.368, 5.939, 6.174], [5.19, 5.535, 12.704], [10.0, 10.096, 11.506], [0.809, 1.908, 12.803], [6.906, 10.1, 11.809], [9.496, 8.738, 6.501], [3.752, 9.564, 5.846], [1.523, 3.654, 6.802], [4.363, 0.836, 12.203], [0.62, 1.873, 9.58], [4.631, 4.255, 10.364], [0.493, 5.216, 5.106], [2.555, 6.99, 12.783], [6.892, 3.44, 6.966], [9.643, 3.946, 12.643], [9.544, 8.254, 8.062], [1.056, 6.641, 5.731], [1.736, 4.45, 12.588], [9.683, 8.764, 10.661], [0.351, 0.554, 10.451], [3.296, 7.754, 7.71], [2.926, 1.389, 6.585], [8.011, 1.134, 6.846], [8.446, 0.104, 11.824], [5.758, 4.986, 11.287], [10.473, 7.84, 5.549], [5.292, 7.533, 5.813], [9.605, 1.288, 6.818], [10.063, 10.273, 6.436], [5.298, 0.458, 9.49], [0.107, 3.94, 6.098], [7.954, 8.522, 5.959], [10.096, 2.412, 5.709], [2.09, 5.674, 13.644], [2.707, 3.9, 17.24], [1.286, 1.045, 18.281], [2.254, 4.634, 22.039], [8.973, 1.133, 23.421], [9.614, 4.443, 19.729], [4.972, 8.139, 21.846], [3.726, 1.135, 23.431], [6.387, 2.885, 22.321], [1.428, 1.527, 15.361], [0.487, 8.118, 19.594], [4.484, 2.983, 17.343], [10.224, 4.637, 21.835], [3.71, 3.288, 19.51], [10.223, 1.136, 21.839], [5.022, 2.888, 23.797], [8.839, 10.673, 18.826], [4.972, 1.139, 21.843], [1.14, 6.385, 22.321], [3.65, 9.849, 12.641], [8.486, 6.308, 13.567], [9.771, 1.996, 16.689], [10.221, 8.136, 21.836], [2.253, 8.137, 22.041], [0.315, 4.584, 18.191], [10.271, 2.888, 23.795], [7.831, 9.886, 23.845], [7.83, 6.381, 23.85], [1.857, 0.506, 13.77], [6.387, 9.885, 22.323], [9.409, 9.618, 16.151], [9.208, 8.005, 19.034], [2.58, 2.886, 23.856], [0.485, 10.777, 16.623], [10.36, 1.211, 19.688], [5.009, 2.182, 15.607], [2.581, 9.886, 23.856], [0.973, 9.957, 20.28], [3.725, 8.135, 23.433], [7.502, 1.135, 22.029], [4.972, 4.643, 21.845], [2.252, 1.135, 22.043], [5.022, 1.387, 18.397], [1.14, 2.885, 22.324], [8.888, 2.611, 19.72], [7.236, 5.814, 17.135], [3.656, 5.937, 19.364], [10.272, 9.882, 23.795], [8.976, 8.132, 23.422], [2.191, 4.56, 19.117], [7.829, 2.883, 23.844], [6.977, 1.319, 19.095], [5.343, 8.145, 19.588], [1.139, 9.884, 22.324], [8.2, 8.884, 17.558], [7.503, 4.635, 22.031], [6.411, 7.602, 17.919], [8.102, 5.218, 18.76], [8.46, 7.18, 16.404], [7.499, 8.133, 22.037], [3.725, 4.635, 23.432], [10.271, 6.383, 23.792], [8.975, 4.633, 23.42], [0.942, 6.222, 20.148], [0.993, 3.021, 20.212], [5.022, 6.386, 23.807], [6.282, 9.845, 20.068], [2.579, 6.386, 23.852], [5.258, 4.686, 19.784], [3.76, 8.968, 18.677], [8.54, 4.166, 15.898], [5.024, 9.888, 23.802], [6.385, 6.383, 22.328], [4.009, 10.173, 16.043], [6.777, 10.361, 17.185], [7.936, 4.493, 13.789], [5.56, 4.611, 17.754], [9.965, 7.722, 14.75], [9.009, 4.553, 10.468], [0.759, 3.801, 16.116], [5.973, 0.803, 12.497], [4.773, 7.482, 14.303], [1.199, 8.748, 17.744], [5.981, 10.961, 15.42], [1.6, 9.435, 15.289], [4.424, 7.957, 12.354], [7.252, 2.514, 17.513], [3.033, 8.568, 16.724], [3.365, 0.9, 19.779], [6.322, 2.928, 20.222], [9.905, 6.29, 9.835], [7.673, 1.769, 15.027], [6.18, 6.419, 20.286]]}, "run_times": ["melt and quench of 2 cells with the learned potential PET-MAD, 64 runs (164 atoms): 1,978 to 8,835 s each on 4 vCPUs (AMD EPYC, Intel Xeon).", "r²SCAN relaxation, 127 runs (164 atoms): 495 to 2,556 s each on 16 vCPUs (AMD EPYC, Intel Xeon).", "HSE06 single point, 4 runs (164 atoms): 1,406 to 2,789 s each on 16 vCPUs (Intel Xeon)."]}